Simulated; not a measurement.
{"formula": "Cs2LiGaAs2", "space_group": "Ibam", "property": "band gap", "method": {"name": "HSE06, without phonons or spin–orbit coupling, but for the values that name the coupling", "program": "dft", "known_error": "In our tests on 150 semiconductors to which it gave 1 to 4 eV, HSE06 missed the measured gap by 0.3 eV on average, and was up to about 1 eV too narrow in ionic ones."}, "notes": ["In our tests on 16 gaps under 4 eV, HSE06 with the coupling was 0.2 eV narrower than measured on average, and it can be 1 eV narrower in an ionic crystal.", "Coordinates of k are in the reciprocal axes of the conventional cell."], "values": {"band_gap_eV": 1.79, "gap_type": "indirect", "valence_top_at": "zone-boundary point k = (0, 1, 0)", "conduction_bottom_at": "Γ", "least_direct_gap_eV": 1.85, "least_direct_gap_at": "Γ", "band_gap_with_spin_orbit_eV": 1.74}, "structure": {"cell": {"a": 6.477, "b": 16.477, "c": 6.437}, "sites": [["Cs", "8j", 0.2302, 0.1734, 0], ["Li", "4a", 0, 0, 0.25], ["Ga", "4b", 0.5, 0, 0.25], ["As", "8j", 0.2219, 0.4192, 0]], "relaxed_in": "r²SCAN+rVV10", "starting_structure": "a calculated one, made by putting other elements into a structure from the Materials Project or the Crystallography Open Database and relaxing it with the learned potential PET-OMat"}, "ground_state": {"method": "r²SCAN+rVV10", "program": "dft", "energy_above_hull_meV_per_atom": 0, "band_gap_eV": 1.42, "magnetic_order": "none"}, "notes_on_the_results": {"notes": ["The gap with spin–orbit coupling is HSE06's, less the 0.05 eV that the coupling takes from the gap in r²SCAN on this structure."]}, "run_times": {"this_property": ["HSE06 single point with band energies (12 atoms, 64 k-points, bands at 7 k-points): 18 s on 16 vCPUs (AMD EPYC).", "r²SCAN single point, 2 runs (12 atoms): 9 s (32 k-points) and 15 s (120 k-points) on 4 vCPUs (Intel Xeon).", "r²SCAN single point with band energies (12 atoms, 32 k-points, bands at 60 k-points): 7 s on 16 vCPUs (AMD EPYC).", "r²SCAN single point with band energies, 2 runs (12 atoms, 32 k-points): 11 s (bands at 36 k-points) and 12 s (bands at 15 k-points) on 4 vCPUs.", "r²SCAN+SOC single point with band energies (12 atoms, 32 k-points, with a search for the band edges over many further k-points): 18 s on 16 vCPUs (Intel Xeon).", "Together these used 15 vCPU-minutes.", "Of these, the runs added for a study of the band edges with spin–orbit coupling (methods run: r²SCAN, r²SCAN+SOC) used 9.8 vCPU-minutes.", "A calculation may also rest on runs that weren't added for it."]}}